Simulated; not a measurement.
{"title": "The residual resistivity of TiC (rock salt) with N on sites of C, 2.9 for each 100 of all its sites, which is 6% of its C sites: a null result", "composition, at.%": {"Ti": 50.0, "C": 47.1, "N": 2.9}, "the perfect crystal": "TiC (rock salt), Fm-3m (225)", "series": ["The residual resistivity of TiC (rock salt) with N on sites of C", "The residual resistivity of TiC (rock salt) with defects, about 3 for each 100 of all the crystal's sites", "The residual resistivity of carbides with N on sites of C, about 3 for each 100 of all the crystal's sites"], "method": "The Kubo–Greenwood formula, summed by our own script on the levels and velocities of plane-wave PAW DFT in VASP 6.6.1, in r²SCAN, PBEsol and LDA, all on structures that PBEsol relaxed at 520 eV on 2×2×2 k-points. Each method has one self-consistent run on each cell, on 8 other inequivalent k-points, at 400 eV, with a Gaussian smearing of 0.1 eV and the PBE PAW datasets C, N and Ti_pv. The runs have no spin, and no moments were tried. A periodic cell conducts perfectly by itself, so each one's conductivity, as a mean over directions, was summed with an added scattering rate η of 0.1 to 0.5 eV (a Lorentzian's half width), and fitted to 1/(ρ + aη) + cη. The result is the cells' mean ρ, and the extrapolation is our own. The atoms are at rest, so it leaves out phonons, as well as grain boundaries, surfaces, spin–orbit coupling and localisation beyond the cell.", "structures found by": "Three supercells of different shapes each had 104 Ti and 104 C sites. In each, 6 random C atoms were replaced by N. Each cell was shaken and relaxed on the learned potential PET-MAD, and PBEsol then relaxed its atoms and its cell. The disorder is frozen in, and wasn't annealed. We didn't calculate whether the crystal would hold so much, or would hold it in this form, so a real film may instead have other defects, clusters or a second phase.", "our tests": "We compared about 680 of our results with about 3 defects for each 100 sites, in PBEsol, with the dilute limit by another method and program, which they needn't match exactly. In hosts with ample carriers, about 530 defects with no spin gave a median of 0.99 times that limit, with four fifths between 0.78 and 1.22 times, and all between 0.3 and 2.5. Another 70 weak scatterers, whose limit is under 5 µΩ·cm, gave 0.8 to 2.3 times, and 34 that were run with spin 0.2 to 1.9. In semimetals and other hosts with few carriers, 46 gave 0.1 to 3.3 times. That leaves out the cases that we call unresolved and ten whose guests lay in another place, and no larger amount was compared. The functionals share these errors, so their spread is no bound on them.", "lab check": "This method narrowly passed its lab check on crystals. r²SCAN (or PBEsol, for three with moments) was off by a factor of 1.32 on average, where our limit for passing is 1.35, against the measured residual resistivities of 21 crystals with 2 to 26% of vacancies or solutes. It gave 0.6 to 1.3 times the measured value, but 3.5 times for one nitride whose perfect crystal is unstable. It put in the right order all ten pairs that differ only in amount, and whose measured values differ by over 20%. None had interstitials or exchanged atoms, and none was of NiAl, TiN, Ru, Mo, Rh or Ir.", "results": {"r²SCAN": {"the residual resistivity, in µΩ·cm": null, "what the fit gave, which isn't to be taken as the resistivity, µΩ·cm": 11.0, "the same for the perfect crystal, which should give zero, µΩ·cm": 3.3, "states at the Fermi level, per eV and atom": 0.14, "the perfect crystal's states there": 0.14}, "PBEsol": {"the residual resistivity, in µΩ·cm": null, "what the fit gave, which isn't to be taken as the resistivity, µΩ·cm": 12.6, "the same for the perfect crystal, which should give zero, µΩ·cm": 7.7, "states at the Fermi level, per eV and atom": 0.17, "the perfect crystal's states there": 0.15}, "LDA": {"the residual resistivity, in µΩ·cm": null, "what the fit gave, which isn't to be taken as the resistivity, µΩ·cm": 12.7, "the same for the perfect crystal, which should give zero, µΩ·cm": 8.7, "states at the Fermi level, per eV and atom": 0.17, "the perfect crystal's states there": 0.15}}, "each element's rough share of the states at the Fermi level within the atoms' spheres, in r²SCAN, %": {"Ti": 69, "C": 30, "N": 2}, "the relaxed cells, in PBEsol": {"density, g/cm³": 5.04, "the perfect crystal's density, g/cm³": 5.01, "swelling over the perfect crystal with as many sites, % by volume (unsure by 0.5 points or more)": -0.4, "the largest principal strain of any cell against the perfect crystal, at equal volumes, % (unsure by up to 2 points)": 0.1, "rms move of the atoms from their sites, Å": 0.01, "shortest and typical distance from an atom of the first element to the nearest of the second, Å": {"N–N": [3.01, 4.55], "N–C": [3.01, 3.02], "N–Ti": [2.13, 2.14], "C–C": [3.01, 3.03], "C–Ti": [2.13, 2.14], "Ti–Ti": [3.02, 3.03]}}, "the first cell": {"vectors, Å": [[6.434, -8.58, 6.437], [-10.731, -6.442, -0.001], [4.287, -6.433, -10.724]], "atoms, Å": [["C", -2.14, -17.16, -4.29], ["C", -2.16, -8.59, -8.58], ["C", 6.43, -15.02, -2.14], ["C", 8.58, -12.87, -2.14], ["C", 0.0, -17.16, -2.15], ["C", 2.13, -10.73, -6.43], ["C", 4.29, -8.58, -6.43], ["C", -4.29, -12.87, -6.43], ["C", 2.13, -12.88, -4.28], ["C", 4.28, -10.73, -4.29], ["C", -4.29, -15.02, -4.29], ["C", 2.13, -15.02, -2.15], ["C", 4.28, -12.87, -2.14], ["C", 6.43, -10.72, -2.14], ["C", -2.15, -15.02, -2.15], ["C", -4.29, -8.58, -6.44], ["C", 4.28, -15.02, 0.0], ["C", 6.43, -12.87, 0.01], ["C", -2.15, -17.17, 0.01], ["C", -0.01, -8.59, -6.43], ["C", 2.14, -6.43, -6.43], ["C", -6.44, -10.73, -6.43], ["C", -2.15, -12.88, -4.29], ["C", -0.01, -10.74, -4.29], ["C", 2.14, -8.58, -4.29], ["C", 4.28, -6.43, -4.28], ["C", -4.3, -10.73, -4.3], ["C", 0.0, -12.88, -2.14], ["C", 2.14, -10.73, -2.14], ["C", 4.29, -8.58, -2.14], ["C", -4.3, -12.87, -2.14], ["C", 0.0, -15.02, -0.01], ["C", 4.28, -10.73, 0.0], ["C", -4.3, -15.02, 0.0], ["C", -4.3, -6.43, -4.3], ["C", 4.29, -12.87, 2.14], ["C", 6.44, -10.73, 2.15], ["C", -2.15, -15.02, 2.14], ["C", -2.15, -8.59, -4.3], ["C", 0.0, -6.43, -4.29], ["C", -6.45, -8.59, -4.29], ["C", -2.15, -10.73, -2.15], ["C", 0.0, -8.58, -2.14], ["C", 2.15, -6.43, -2.14], ["C", -6.45, -10.74, -2.15], ["C", -2.15, -12.88, 0.0], ["C", 0.0, -10.73, 0.0], ["C", 2.15, -8.58, 0.0], ["C", -4.3, -10.73, 0.0], ["C", 0.0, -12.88, 2.14], ["C", 2.14, -10.73, 2.14], ["C", 4.29, -8.58, 2.14], ["C", -4.3, -12.87, 2.14], ["C", -6.44, -6.44, -2.14], ["C", 2.14, -12.87, 4.29], ["C", 4.29, -10.73, 4.29], ["C", -4.3, -15.02, 4.29], ["C", -4.3, -8.58, -2.15], ["C", -2.15, -6.44, -2.15], ["C", 0.0, -4.29, -2.15], ["C", -8.59, -8.59, -2.15], ["C", -2.15, -8.59, 0.0], ["C", 0.0, -6.44, 0.0], ["C", 2.15, -4.3, -0.01], ["C", -6.44, -8.59, 0.0], ["C", -2.15, -10.73, 2.15], ["C", 0.0, -8.58, 2.15], ["C", 2.15, -6.44, 2.14], ["C", -6.44, -10.73, 2.14], ["C", -2.15, -12.87, 4.3], ["C", -0.01, -10.73, 4.3], ["C", 2.14, -8.58, 4.29], ["C", 4.29, -6.43, 4.29], ["C", 0.0, -17.16, -6.42], ["C", -6.45, -4.29, 0.0], ["C", 6.42, -17.16, -4.29], ["C", 8.58, -15.01, -4.29], ["C", 0.0, -19.3, -4.29], ["C", -4.3, -6.44, 0.0], ["C", -2.15, -4.29, 0.0], ["C", 0.0, -2.15, 0.0], ["C", -8.59, -6.43, 0.0], ["C", -4.3, -8.58, 2.15], ["C", -2.15, -6.44, 2.15], ["C", 0.0, -4.29, 2.14], ["C", -4.3, -15.02, -8.58], ["C", 2.13, -15.02, -6.42], ["C", 4.28, -12.87, -6.43], ["C", 6.43, -10.72, -6.43], ["C", -2.15, -15.01, -6.43], ["C", 4.27, -15.02, -4.29], ["C", 6.43, -12.87, -4.29], ["C", -2.15, -12.87, -8.57], ["C", -0.01, -10.73, -8.57], ["C", 2.14, -8.58, -8.58], ["C", 4.29, -6.43, -8.58], ["C", -4.29, -10.72, -8.58], ["C", -0.01, -12.87, -6.43], ["N", 0.0, -15.02, -4.29], ["N", -2.15, -10.73, -6.43], ["N", 2.14, -12.87, 0.0], ["N", 2.14, -4.29, -4.29], ["N", 4.29, -6.44, 0.0], ["N", 2.13, -17.15, -4.29], ["Ti", 6.43, -12.87, -6.43], ["Ti", 2.14, -19.3, -4.29], ["Ti", 4.28, -17.16, -4.29], ["Ti", 6.43, -15.02, -4.29], ["Ti", 8.57, -12.87, -4.29], ["Ti", -0.01, -12.87, -8.58], ["Ti", 2.14, -10.73, -8.58], ["Ti", 4.29, -8.58, -8.58], ["Ti", -2.16, -17.16, -6.43], ["Ti", -0.01, -15.02, -6.43], ["Ti", 2.14, -12.87, -6.43], ["Ti", 4.29, -10.72, -6.43], ["Ti", -0.01, -17.17, -4.29], ["Ti", 2.14, -15.01, -4.29], ["Ti", 4.29, -12.87, -4.29], ["Ti", 6.43, -10.72, -4.29], ["Ti", -0.01, -19.31, -2.14], ["Ti", 2.14, -17.16, -2.15], ["Ti", 4.29, -15.02, -2.14], ["Ti", 6.43, -12.87, -2.14], ["Ti", -4.3, -12.87, -8.58], ["Ti", -2.15, -10.73, -8.57], ["Ti", 0.0, -8.58, -8.58], ["Ti", 2.14, -6.43, -8.58], ["Ti", -4.3, -15.02, -6.43], ["Ti", -2.15, -12.87, -6.43], ["Ti", -0.01, -10.73, -6.43], ["Ti", 2.14, -8.58, -6.43], ["Ti", 4.29, -6.43, -6.43], ["Ti", -2.15, -15.02, -4.29], ["Ti", 0.0, -12.88, -4.29], ["Ti", 2.14, -10.73, -4.29], ["Ti", 4.29, -8.58, -4.29], ["Ti", -2.15, -17.17, -2.14], ["Ti", -0.01, -15.02, -2.15], ["Ti", 2.14, -12.87, -2.14], ["Ti", 4.29, -10.73, -2.14], ["Ti", -0.01, -17.16, 0.0], ["Ti", 2.14, -15.01, 0.0], ["Ti", 4.28, -12.87, 0.0], ["Ti", 6.43, -10.73, 0.0], ["Ti", -4.29, -10.73, -6.43], ["Ti", -2.15, -8.59, -6.43], ["Ti", 0.0, -6.44, -6.43], ["Ti", 2.14, -4.29, -6.43], ["Ti", -4.3, -12.88, -4.29], ["Ti", -2.15, -10.73, -4.29], ["Ti", 0.0, -8.58, -4.29], ["Ti", 2.14, -6.43, -4.29], ["Ti", -4.3, -15.02, -2.14], ["Ti", -2.15, -12.87, -2.14], ["Ti", -0.01, -10.73, -2.15], ["Ti", 2.14, -8.58, -2.15], ["Ti", 4.29, -6.44, -2.14], ["Ti", -2.15, -15.02, 0.0], ["Ti", 0.0, -12.87, 0.0], ["Ti", 2.14, -10.73, 0.0], ["Ti", 4.29, -8.58, 0.0], ["Ti", -2.15, -17.17, 2.15], ["Ti", -0.01, -15.02, 2.15], ["Ti", 2.14, -12.87, 2.14], ["Ti", 4.29, -10.73, 2.15], ["Ti", -6.45, -10.73, -4.29], ["Ti", -4.3, -8.58, -4.29], ["Ti", -2.15, -6.44, -4.29], ["Ti", 0.0, -4.29, -4.29], ["Ti", -4.3, -10.73, -2.15], ["Ti", -2.15, -8.58, -2.14], ["Ti", 0.0, -6.44, -2.14], ["Ti", 2.14, -4.29, -2.15], ["Ti", -4.3, -12.88, 0.0], ["Ti", -2.15, -10.73, 0.0], ["Ti", 0.0, -8.58, 0.0], ["Ti", 2.15, -6.44, 0.0], ["Ti", -4.3, -15.02, 2.15], ["Ti", -2.15, -12.88, 2.14], ["Ti", -0.01, -10.73, 2.15], ["Ti", 2.14, -8.58, 2.15], ["Ti", 4.29, -6.43, 2.14], ["Ti", -2.15, -15.02, 4.29], ["Ti", 0.0, -12.87, 4.29], ["Ti", 2.14, -10.73, 4.29], ["Ti", 4.29, -8.58, 4.29], ["Ti", -6.44, -8.58, -2.14], ["Ti", -4.29, -6.44, -2.14], ["Ti", -2.15, -4.29, -2.15], ["Ti", 0.0, -2.14, -2.14], ["Ti", -6.44, -10.73, 0.0], ["Ti", -4.3, -8.58, 0.0], ["Ti", -2.15, -6.44, 0.0], ["Ti", 0.0, -4.29, 0.0], ["Ti", -4.29, -10.73, 2.14], ["Ti", -2.15, -8.58, 2.14], ["Ti", 0.0, -6.44, 2.14], ["Ti", 2.14, -4.29, 2.14], ["Ti", -4.3, -12.88, 4.29], ["Ti", -2.15, -10.73, 4.3], ["Ti", 0.0, -8.58, 4.29], ["Ti", -8.59, -8.58, 0.0], ["Ti", -6.44, -6.44, 0.0], ["Ti", -4.29, -4.29, 0.0], ["Ti", -2.15, -2.15, 0.0], ["Ti", -0.01, -21.45, -4.29], ["Ti", -6.44, -8.58, 2.14]]}, "notes_on_the_results": {"doubts": ["This method couldn't resolve the resistivity, so none is given. The perfect crystal should give zero, but on average over the functionals it gives over half as much as these cells, as the fit can take low transitions between a crystal's own bands for scattering."]}, "run_times": ["relaxations with the learned potential PET-MAD, and not DFT, 4 runs (208 atoms): 16 to 20 s each on 4 vCPUs (Intel Xeon).", "PBEsol relaxation, in VASP, 8 runs (208 atoms): 469 to 1,609 s each on 32 vCPUs (AMD EPYC, Intel Xeon).", "r²SCAN single point with optical matrix elements, in VASP, 6 runs (208 atoms): 1,675 to 2,252 s each on 32 vCPUs (AMD EPYC, Intel Xeon).", "PBEsol single point with optical matrix elements, in VASP, 6 runs (208 atoms): 907 to 2,028 s each on 32 vCPUs (AMD EPYC, Intel Xeon).", "LDA single point with optical matrix elements, in VASP, 6 runs (208 atoms): 1,136 to 1,835 s each on 32 vCPUs (AMD EPYC)."]}